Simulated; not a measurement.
{"formula": "HoBe3As3", "space_group": "R-3", "property": "orbital make-up of the electronic states", "method": {"name": "r²SCAN, with Löwdin's projections of the states", "program": "our DFT code", "known_error": "In our tests on 61 crystals, our DFT code and VASP agreed within 0.05 eV on a centre and 1 point on a share nine times in ten, but another choice of orbitals often changes a share by 10 to 60% of itself, and typically moves a centre by 0.1 eV, or by 0.3 for an early metal's d and 0.7 for a metal's p."}, "notes": ["Our DFT code projects the states on free atoms' orbitals, made orthogonal by Löwdin's method, and our own script averages over energy, so counts and shares are approximate.", "A shell's centre is the mean energy of the middle 80% of its filled states, over all its element's atoms, and its marks are the means around their 10% and 90% points. Its count includes its share of the bonds, so a formally empty shell has one too.", "Energies are from the valence-band top, and states are counted down to −17 eV. A shell may have gaps between its marks, so its centre is a mean and needn't be a level. Weight in a distant band can pull a mark far out, and the centre too.", "The shares of the highest filled and the lowest empty state are means over any states that are degenerate with them. Those within 0.3 eV can differ, since a flatter band nearby can outweigh that state.", "The rest of the states lies in shells that aren't named, such as most elements' outer s, or in no orbital, as between the atoms. Most metals' empty p shells aren't projected on, so their neighbours' counts and shares take in part of that weight.", "The d shell of Ho is wide enough to take in part of the neighbours' states, so its weight in the filled states can be too high.", "The remaining notes are on the crystal's structure and ground state.", "Ho is calculated as trivalent, with its 4f electrons held in the core, so their moment and levels are left out. Its PAW file is pslibrary's, regenerated with an added f projector that was set by agreement with VASP."], "caution": "The crystal's structure or ground state is in some doubt; see the notes after the results.", "structure": {"cell": {"a": 6.609, "c": 19.672}, "sites": [["Ho", "6c", 0, 0, 0.1663], ["Be", "18f", 0.0007, 0.3302, 0.9579], ["As", "18f", 0.001, 0.3294, 0.4096]], "relaxed_in": "r²SCAN", "starting_structure": "a calculated one from the Alexandria database"}, "values": {"filled_shells": {"Ho 5d": {"electrons_per_atom": 1.9, "centre_eV": null, "lower_mark_eV": null, "upper_mark_eV": -1.6}, "As 4s": {"electrons_per_atom": 1.3, "centre_eV": -11.41, "lower_mark_eV": -12.5, "upper_mark_eV": -7.5}, "As 4p": {"electrons_per_atom": 3.7, "centre_eV": -3.33, "lower_mark_eV": -5.6, "upper_mark_eV": -1.3}}, "shares_within_0.3_eV_of_the_valence_band_top_percent": {"As 4p": 86, "Ho 5d": 4, "the rest": 10}, "shares_within_0.3_eV_of_the_conduction_band_bottom_percent": {"Ho 5d": 60, "As 4p": 11, "As 4s": 2, "the rest": 26}, "shares_of_the_highest_filled_state_percent": {"As 4p": 91, "the rest": 9}, "shares_of_the_lowest_empty_state_percent": {"Ho 5d": 68, "As 4p": 8, "the rest": 24}}, "ground_state": {"method": "r²SCAN", "program": "our DFT code", "energy_above_hull_meV_per_atom": 0, "magnetic_order_without_4f_moments": "none"}, "notes_on_the_results": {"notes": ["Part of Ho 5d lies far down, among the s bands, which pull its lower mark down to −9.9 eV, and can pull its centre too, which comes out at −3.84 eV, so neither is given as a value.", "The remaining notes are on the crystal's structure and ground state.", "In r²SCAN, a gap as narrow as this crystal's is often half the real one, or less."]}, "run_times": {"this_property": ["Our DFT code, r²SCAN single point with density of states (14 atoms, 6×6×6 k-mesh, 10×10×10 k-mesh for the density of states): 31 s on 16 vCPUs (Intel Xeon)."]}}